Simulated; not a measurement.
{"step": "AlCl2* + CuI* → AlCl2I* + Cu*", "face": "η₂-CuAl(001)", "about": "Part of a network of reactions for the thermal atomic layer deposition of CuAl on itself. The slab was cut from the crystal at rev-vdW-DF2's lattice (a = 12.064, b = 4.085, c = 6.914 Å), and is 11.3 Å thick, with its lowest 70% of atoms held and Al and Cu outermost. That cell is monoclinic, with β = 124.9°. In rev-vdW-DF2 it had the lowest surface energy of 43 endings of 6 low-index faces that aren't polar, each in its smallest cell, at chemical potentials midway between those of the film's equilibria with its two neighbouring solids. In rev-vdW-DF2's tests of this slab with Cl, CO and an adatom, a finer k-mesh than the energies' moved an energy of adsorption by up to 0.02 eV (1.6%), a wider cell (where the site was the same) by 0.01 eV (1.1%), and more held layers by 0.05 eV (3.6%), where the percentages are of those energies' mean size. The film is taken to be this form of the crystal, though it may grow in another, or be amorphous.", "method": "Plane-wave PAW DFT in our DFT code. rev-vdW-DF2 made the structures and vibrations, from starts that learned potentials proposed, and r²SCAN+rVV10, optB88-vdW and RPBE are single points on those structures. optB88-vdW is close kin to rev-vdW-DF2, so their agreement shows little, and RPBE has no dispersion, so it binds large fragments too weakly. A star marks what is adsorbed. Each fragment is alone in its cell on a clean face, where a film that grows is crowded and rough. Energies are electronic, with no zero-point energy unless they say so. The slab is Al60Cu55, with its lowest 80 atoms held, in a cell of 1.23 nm² by 30 Å, with a dipole correction. Its k-mesh is 2×2 shifted for structures and 3×3 shifted for energies, which are extrapolated from a Gaussian smearing of 0.2 eV. Each energy had a search for lower electronic states. rev-vdW-DF2's also tested for a magnet, and the other methods have spin only where it found one. Wavenumbers are with the slab held still, so by the reduced mass the stretch of a bond to one of its atoms is too low, by up to about half where that atom is much the lighter. Reactants and products are each at their lowest found, and apart, from runs that aren't among those timed here. For a metal complex that any cycle doses, a whole silane, H2, O2, O3 and N2O, that is only among the forms in which it lands from the gas. Atoms count as bonded within 1.22 times the sum of their covalent radii plus 0.1 Å, and hollows of different stacking aren't told apart.", "search": "The learned potential PET-MAD began 18 scans and 40 guesses with the bonds half made, and refined the lowest, which it also tried at 24 other places. Another learned potential climbed from 32 copies of the lowest tops. DFT tried 4 of the lowest paths, and a lower one may exist. Moves between sites and conformers are taken to be faster than the step. One calculator jumped between all these structures, which is the likely cause of any warning on its trajectory's energy.", "known_errors": ["Against 15 barriers of small molecules on Ru, Rh, Ir and NiAl, derived from measurements (three are those of functionals that match molecular beams, one of them RPBE), the mean absolute error was 0.41 eV (46% of the mean size) in rev-vdW-DF2, 0.50 (55%) in r²SCAN+rVV10, 0.35 (39%) in optB88-vdW and 0.16 (18%) in RPBE. On average rev-vdW-DF2 put the 7 from the gas 0.56 eV (77%) too low, the 5 splittings on the surface 0.29 eV (31%) too low and the 3 recombinations 0.28 eV (22%) too high. In rev-vdW-DF2, 29 differences between them of over 0.2 eV (0.87 on average) were 58% off, and 86% had the right sign. So rev-vdW-DF2 missed our pass mark (0.2 eV and 25%, with differences under 50% off and 85% right in sign). RPBE met it. Trends between faces are barely tested. No measured case had a halogen, a precursor or a large ligand, or was on Mo or a silicide.", "In all 26 whole reactions that were checked against tabulated enthalpies (of metal halides, carbonyls and RuO₄), all four methods put the way from the gaseous precursor to the film too far uphill, by a mean 1.6 to 1.9 eV a molecule (47% to 57% of the mean size). Their spread doesn't show this error, and how it's shared among the steps is unknown.", "A random 162 steps were searched again on PET-MAD alone, about three times as hard and from another seed. In rev-vdW-DF2 its top was over 0.1 eV lower (about 14% of a typical barrier) in 24, and that much higher in 11. Only 10 of the lower ones were converged saddles that lead to the products, and those were at most 0.5 eV lower.", "As a test of the program alone, VASP made r²SCAN+rVV10 single points on the same structures for 1099 steps of smaller fragments without spin. Its barriers differed from our DFT code's by a mean 0.004 eV (0.6% of their mean size), and by at most 0.03."], "outcome": "The top is a saddle that was converged on DFT's forces, with a negative curvature along its mode. DFT relaxations from its two sides gave the structures before and after it. Those could stop at 0.05 eV/Å, so either may be a shelf and no true minimum. It's the highest point of a path of several stages, not all of which DFT followed.", "top_above_the_reactants_eV": {"rev-vdW-DF2": 0.41, "r²SCAN+rVV10": 0.5, "optB88-vdW": 0.37, "RPBE": 0.33, "range": "0.17 eV, 42% of their mean size (0.13 eV without RPBE)"}, "reaction_energy_eV": {"rev-vdW-DF2": 0.3, "r²SCAN+rVV10": 0.44, "optB88-vdW": 0.23, "RPBE": 0.2, "range": "0.24 eV, 82% of their mean size (0.21 eV without RPBE)", "signs": "agree"}, "rates": {"about": "By transition-state theory, at kT/h over the highest in free energy of the top and the two sides, with no tunnelling, diffusion or count of equivalent paths. Where two fragments meet, a constant is per site, and is to be multiplied by both coverages. The adsorbate's atoms vibrate harmonically on a rigid slab, with imaginary modes and those under 50 cm⁻¹ raised to that, which understates the entropy of what is loosely bound.", "°C": [200, 300, 400], "forward": {"rev-vdW-DF2_zero_point_change_to_the_top_eV": 0.0, "rev-vdW-DF2_prefactor_over_the_top_at_300_°C_per_s": "2.3e+12", "log10_rate_constant_per_s": {"rev-vdW-DF2": [8.0, 8.7, 9.3], "r²SCAN+rVV10": [7.0, 8.0, 8.6], "optB88-vdW": [8.5, 9.1, 9.6], "RPBE": [8.8, 9.4, 9.9], "range": [1.8, 1.4, 1.3], "range_without_RPBE": [1.5, 1.1, 1.0]}}, "backward": {"rev-vdW-DF2_zero_point_change_to_the_top_eV": -0.01, "rev-vdW-DF2_prefactor_over_the_top_at_300_°C_per_s": "3.9e+12", "log10_rate_constant_per_s": {"rev-vdW-DF2": [11.4, 11.7, 11.8], "r²SCAN+rVV10": [12.0, 12.1, 12.2], "optB88-vdW": [11.2, 11.4, 11.6], "RPBE": [11.2, 11.5, 11.6], "range": [0.8, 0.7, 0.6], "range_without_RPBE": [0.8, 0.7, 0.6]}}}, "in_rev-vdW-DF2": {"apart": {"AlCl2*": "Al to 3 Al and 2 Cu; Cl to 1 Al (×2)", "CuI*": "Cu to 3 Al and 2 Cu; I to 1 Al", "AlCl2I*": "Al to 2 Al and 1 Cu; Cl to 1 Al (×2)", "Cu*": "Cu to 3 Al and 2 Cu"}, "along_the_path": {"before": {"eV_against_the_top_on_the_structures_mesh": -0.49, "parting_Cu4–I5_Å": 2.59, "forming_Al1–I5_Å": 2.86, "bonded": "Al to 1 Al; Cl to 1 Al; Cu to 3 Al and 2 Cu; I to 1 Al"}, "top": {"eV_against_the_top_on_the_structures_mesh": 0.0, "parting_Cu4–I5_Å": 3.75, "forming_Al1–I5_Å": 2.69, "bonded": "Al to 1 Al; Cl to 1 Al; Cu to 3 Al and 2 Cu; I to 1 Al"}, "after": {"eV_against_the_top_on_the_structures_mesh": -0.14, "parting_Cu4–I5_Å": 4.61, "forming_Al1–I5_Å": 2.75, "bonded": "Al to 1 Al; Cl to 1 Al; Cu to 3 Al and 2 Cu; I to 1 Cu"}}, "at_the_top": {"bonds_to_the_slab_Å": {"Al1–Al(s)": [2.81], "Cl3–Al(s)": [2.35], "Cu4–Al(s)": [2.39, 2.48, 2.56], "Cu4–Cu(s)": [2.5, 2.57], "I5–Al(s)": [3.18]}, "own_bonds_Å": {"Al1–Cl2": 2.13, "Al1–Cl3": 2.35, "Al1–Cu4": 2.49, "Al1–I5": 2.69}, "bader_charge_e": -1.57, "bader_charges_e": {"Al1": 1.66, "Cl2": -0.8, "Cl3": -0.88, "Cu4": -0.95, "I5": -0.59}, "work_function_eV": {"clean": 4.09, "with_it": 5.01}, "d_band_centre_of_the_bonded_atoms_when_clean_eV": -3.59, "largest_move_of_a_slab_atom_Å": 0.32, "wavenumbers_cm-1": "28i 33 41 57 71 97 113 119 131 154 186 211 240 304 492", "structure_Å": "Al1 0.00 0.00 2.59; Cl2 -0.40 -0.93 4.46; Cl3 2.29 -0.44 2.28; Cu4 -2.01 0.40 1.18; I5 0.43 2.63 2.94; Al(s) -0.65 -1.29 0.18; Al(s) 2.62 0.32 0.08; Cu(s) -2.10 0.39 -1.32; Al(s) -0.92 2.43 0.07; Cu(s) -3.22 -1.49 -0.08; Al(s) -4.22 0.82 0.14"}}, "run_times": ["a search for a fragment's poses with the learned potential PET-MAD (118 atoms): 397 s on 16 vCPUs (AMD EPYC).", "a search for a step's saddles with the learned potential PET-MAD (120 atoms): 1,333 s on 16 vCPUs (AMD EPYC).", "rev-vdW-DF2 search for a saddle and its ends in our DFT code, with the learned potential PET-MAD choosing the steps, 2 runs (120 atoms): 620 to 1,371 s each on 16 vCPUs (AMD EPYC).", "rev-vdW-DF2 relaxation of a slab in our DFT code (115 atoms): 109 s on 16 vCPUs (Intel Xeon).", "rev-vdW-DF2 single point on a slab in our DFT code, with a search for lower electronic states, 3 runs (115 to 120 atoms): 36 to 534 s each on 16 vCPUs (AMD EPYC).", "r²SCAN+rVV10 single point on a slab in our DFT code, with a search for lower electronic states, 2 runs (115 to 120 atoms): 228 to 304 s each on 16 vCPUs (AMD EPYC, Intel Xeon).", "optB88-vdW single point on a slab in our DFT code, with a search for lower electronic states, 2 runs (115 to 120 atoms): 64 to 135 s each on 16 vCPUs (Intel Xeon).", "RPBE single point on a slab in our DFT code, with a search for lower electronic states, 2 runs (115 to 120 atoms): 85 to 148 s each on 16 vCPUs (AMD EPYC, Intel Xeon).", "searches for saddles and their ends with a learned potential, and not DFT (120 atoms): 26 s on one shared H100.", "rev-vdW-DF2 force constants of an adsorbate by finite differences in our DFT code (120 atoms): 889 s on 16 vCPUs (Intel Xeon)."]}